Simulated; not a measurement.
{"formula": "SrBi6V4O20", "space_group": "P-1", "property": "band gap under pressure", "method": {"name": "r²SCAN, from cells of slightly less and more volume with the shape and atoms relaxed, at 0 K", "program": "dft", "known_error": "In our tests of r²SCAN on nine mostly stiff crystals without moments, the gap's dE/d ln V was on average 1.0 eV from the measured one and its dE/dP 7 meV per GPa, though a soft crystal's error per GPa can be many times that."}, "notes": ["The slopes leave out spin–orbit coupling, which can change them.", "The remaining notes are on the crystal's structure and ground state.", "With spin–orbit coupling a gap in r²SCAN is usually too narrow, so it needn't be nearer the real one than the gap without."], "caution": "The crystal's structure or ground state is in some doubt; see the notes after the results.", "structure": {"cell": {"a": 7.149, "b": 7.95, "c": 9.384, "alpha": 106.65, "beta": 93.75, "gamma": 112.68}, "sites": [["Sr", "1a", 0, 0, 0], ["Bi", "2i", 0.2008, 0.7104, 0.6705], ["Bi", "2i", 0.3438, 0.1264, 0.519], ["Bi", "2i", 0.4235, 0.7913, 0.0713], ["V", "2i", 0.0533, 0.275, 0.7596], ["V", "2i", 0.3446, 0.3945, 0.2607], ["O", "2i", 0.0529, 0.791, 0.4258], ["O", "2i", 0.1059, 0.2439, 0.2741], ["O", "2i", 0.1296, 0.8314, 0.1447], ["O", "2i", 0.1692, 0.5254, 0.837], ["O", "2i", 0.2318, 0.1804, 0.7575], ["O", "2i", 0.3345, 0.9097, 0.8959], ["O", "2i", 0.3541, 0.3048, 0.0751], ["O", "2i", 0.3745, 0.6313, 0.3143], ["O", "2i", 0.4453, 0.9636, 0.6281], ["O", "2i", 0.4691, 0.6257, 0.6305]], "relaxed_in": "r²SCAN", "starting_structure": "a calculated one from the Materials Project"}, "values": {"gap_slope_with_pressure_meV_per_GPa": -66.8, "gap_slope_with_log_volume_eV": 3.22, "least_direct_gap_slope_with_log_volume_eV": 1.56, "hydrostatic_bulk_modulus_GPa": 48.3}, "ground_state": {"method": "r²SCAN", "program": "dft", "energy_above_hull_meV_per_atom": 0, "band_gap_eV": 3.16, "band_gap_with_spin_orbit_eV": 2.98, "magnetic_order": "none"}, "notes_on_the_results": {"notes": ["With 2% less and more volume (steps of 0.02 in ln V), and the shape and atoms relaxed, the pressure changes by +1.07 and −0.86 GPa, which is a bulk modulus of 48.3 GPa. Each 1% of volume changes a by 0.33%, b by 0.33% and c by 0.41%, and the angles too.", "The r²SCAN gap changes by −68 meV when squeezed and by +61 meV when stretched, so dE/d ln V is 3.22 eV and dE/dP is −66.8 meV per GPa.", "The least direct gap changes by −35 meV when squeezed and by +28 meV when stretched, so its dE/d ln V is 1.56 eV and its dE/dP is −32.4 meV per GPa.", "The remaining notes are on the crystal's structure and ground state.", "The ground state's band edges weren't searched for again with spin–orbit coupling, so its gap with that may be too wide.", "Without spin–orbit coupling, a wide gap in r²SCAN of an oxide of Bi is typically within about 10% of the measured edge of absorption."]}, "run_times": {"this_property": ["r²SCAN relaxation in a fixed cell, 11 runs (31 atoms, 100 k-points): from 52 s (4 steps) to 2.0 min (7 steps) on 16 vCPUs (AMD EPYC), summing to 17 min.", "r²SCAN single point with band energies, 3 runs (31 atoms, 24 k-points): from 17 s (bands at 55 k-points) to 23 s (bands at 56 k-points) on 16 vCPUs (AMD EPYC), summing to 62 s.", "Together these used 4.8 vCPU-hours."]}}